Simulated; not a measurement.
{"formula": "TmAs", "space_group": "Fm-3m", "property": "relaxed structure and ground state", "method": {"name": "optB88-vdW", "program": "VASP 6.6.1", "in_general": "The crystal is relaxed with density functional theory in VASP, a plane-wave PAW code, using optB88-vdW, a nonlocal van der Waals functional, with spin. DFT starts from a learned potential's guess (PET-MAD or PET-OMat) where that lies near the starting structure, and from the starting structure too where the guess goes far. A few collinear magnetic orders are tried wherever a moment survives, and the relaxation keeps the starting symmetry unless such an order lowers it. All this is at 0 K, for perfectly ordered crystals, without zero-point energy, spin–orbit coupling or a Hubbard U. VASP gives the energies, forces and stresses, and our own optimiser moves the atoms and the cell, with the stress corrected for the finite cutoff.", "caveats": ["Holding 4f in the core can leave false steps in formation energy against La and Lu, which keep it in the valence. We haven't measured them in optB88-vdW. A frozen 4f shell overstates the lanthanides' contraction. In our r²SCAN tests against measured cells, insulators' volumes were typically 2% too large with Pr or Nd and 1 to 2% too small with Dy to Tm, against 0.5% too large with Y, La or Lu.", "Our PAW files hold the 4f electrons of Tm in the core, as those of a trivalent ion, so its 4f moments and levels are left out unless a method treats that shell by name."]}, "notes": ["Tm is calculated as trivalent, with its 4f electrons held in the core, so their moment and levels are left out.", "Holding 4f in the core can leave false steps in formation energy against La and Lu, which keep it in the valence. We haven't measured them in optB88-vdW. A frozen 4f shell overstates the lanthanides' contraction. In our r²SCAN tests against measured cells, insulators' volumes were typically 2% too large with Pr or Nd and 1 to 2% too small with Dy to Tm, against 0.5% too large with Y, La or Lu."], "values": {"volume_Å3_per_atom": 23.45, "density_g_per_cm3": 8.63, "formation_energy_eV_per_atom": -1.587, "band_gap_eV": 0.0, "magnetic_order_without_4f_moments": "none"}, "structure": {"cell": {"a": 5.725}, "sites": [["Tm", "4a", 0, 0, 0], ["As", "4b", 0.5, 0.5, 0.5]], "relaxed_in": "optB88-vdW", "starting_structure": "a measured one from the Crystallography Open Database", "before_relaxation": {"space_group": "Fm-3m", "cell": {"a": 5.711}, "sites": [["Tm", "4a", 0, 0, 0], ["As", "4b", 0.5, 0.5, 0.5]]}}, "measured": ["Measured at an unlisted temperature: a = 5.711 Å (Wyckoff, Crystal Structures, volume 1, 1963; COD 9008750). The relaxed volume is 0.7% larger."], "notes_on_the_results": {"notes": ["Relaxed TmAs: space group Fm-3m, 2 atoms in the primitive cell, 23.45 Å³ per atom, 8.63 g/cm³", "Neighbours: Tm has 6 As at 2.86 Å [TmAs₆ octahedron]. As has 6 Tm at 2.86 Å.", "Formation energy: −1.587 eV per atom, from hcp Tm (space group P6_3/mmc) and grey As (space group R-3m).", "Magnetism: no moments. No lower state came from starting with parallel spins. Tm's 4f moment is left out, since its 4f electrons are held in the core.", "Band gap (optB88-vdW): none, so it is a metal. Its electrons could fill whole bands, but these overlap the next by at least 0.92 eV. The density of states at the Fermi level, averaged over about 0.1 eV, is 0.10 per eV per atom."]}, "run_times": {"this_calculation": ["VASP, optB88-vdW single point, 3 runs (2 atoms, light settings): from 8 s (5×5×5 k-mesh, spin-polarised) to 17 s (1,024 k-points, spin-polarised) on 16 vCPUs (Intel Xeon), summing to 33 s.", "The learned potential PET-OMat, finite-difference Hessian to precondition DFT's relaxation, 2 runs (2 atoms): 9 s each on 4 vCPUs (AMD EPYC).", "VASP, optB88-vdW relaxation, 2 runs (2 atoms, 3 steps): 37 s (1,024 k-points) and 37 s (13×13×13 k-mesh) on 16 vCPUs (Intel Xeon).", "VASP, optB88-vdW single point with band energies (2 atoms, 1,024 k-points, bands at 96 k-points): 27 s on 16 vCPUs (Intel Xeon).", "Together these used 37 vCPU-minutes."]}}